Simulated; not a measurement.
{"formula": "Na3Li3Mn2(CO3)2(PO4)2", "space_group": "P1", "property": "relaxed structure and formation energy", "method": {"name": "r²SCAN+U (U = 1.7 eV on Mn)", "program": "dft", "known_error": "On oxides and halides with a U in our tests, it missed measured formation enthalpies by 0.03 eV per atom and volumes by 1% on average. Its competing phases and elements may have used any of our builds. Put on one zero, their energies agreed within 0.13 meV per atom in nine of ten, but about one magnetic run in fifty ended in another state."}, "notes": ["The hull is built from a list of measured and predicted phases of these elements, in the same method. Most of those were relaxed by a learned potential and then loosely by DFT, which in a few left the potential's cell as it was.", "The energies of the metals with a U, and of O₂, F₂ and Cl₂, each have a shift that is fitted to measured formation enthalpies.", "A label such as Na1 counts that element's sites, in the structure's order.", "Its gap is called direct or indirect in the zone of the magnetic cell, which is twice as large as the crystal's primitive cell and folds its bands.", "In our tests on oxides of divalent Mn or Ni, the gap in r²SCAN with a U was mostly too narrow, by up to 1.8 eV.", "r²SCAN+U can choose the wrong magnetic order, or give one to a crystal that really has none."], "structure": {"cell": {"a": 5.031, "b": 6.685, "c": 8.699, "alpha": 88.9, "beta": 86.42, "gamma": 89.24}, "sites": [["Na", "1a", 0, 0, 0], ["Na", "1a", 0.0018, 0.5094, 0.0073], ["Na", "1a", 0.5364, 0.507, 0.5041], ["Li", "1a", 0.0414, 0.2326, 0.3575], ["Li", "1a", 0.4696, 0.7683, 0.1497], ["Li", "1a", 0.5325, 0.0321, 0.5209], ["Mn", "1a", 0.0524, 0.7711, 0.6082], ["Mn", "1a", 0.4935, 0.2546, 0.8937], ["C", "1a", 0.5546, 0.2438, 0.2111], ["C", "1a", 0.947, 0.7712, 0.3047], ["P", "1a", 0.5496, 0.7584, 0.8455], ["P", "1a", 0.9981, 0.2593, 0.6576], ["O", "1a", 0.0577, 0.4516, 0.5619], ["O", "1a", 0.1001, 0.2648, 0.8202], ["O", "1a", 0.1287, 0.0886, 0.5606], ["O", "1a", 0.1993, 0.7625, 0.3187], ["O", "1a", 0.3047, 0.2476, 0.1891], ["O", "1a", 0.4416, 0.7651, 0.6843], ["O", "1a", 0.4505, 0.9365, 0.9458], ["O", "1a", 0.4613, 0.5708, 0.9406], ["O", "1a", 0.6425, 0.2355, 0.347], ["O", "1a", 0.6921, 0.2278, 0.6748], ["O", "1a", 0.7247, 0.2493, 0.0934], ["O", "1a", 0.7875, 0.7958, 0.426], ["O", "1a", 0.8571, 0.762, 0.8263], ["O", "1a", 0.8482, 0.7549, 0.1731]], "relaxed_in": "r²SCAN+U (U = 1.7 eV on Mn)", "before_relaxation": {"source": "a calculated one from the Materials Project", "space_group": "P1", "cell": {"a": 5.118, "b": 6.805, "c": 8.812, "alpha": 88.18, "beta": 86.8, "gamma": 89.62}, "sites": [["Na", "1a", 0, 0, 0], ["Na", "1a", 0.0021, 0.5092, 0.0032], ["Na", "1a", 0.5278, 0.5143, 0.4987], ["Li", "1a", 0.0295, 0.2273, 0.3563], ["Li", "1a", 0.4833, 0.7739, 0.1498], ["Li", "1a", 0.5197, 0.0431, 0.5297], ["Mn", "1a", 0.0512, 0.772, 0.6082], ["Mn", "1a", 0.4897, 0.2553, 0.8929], ["C", "1a", 0.5449, 0.2429, 0.2116], ["C", "1a", 0.9618, 0.7645, 0.3014], ["P", "1a", 0.5488, 0.7619, 0.8412], ["P", "1a", 0.9936, 0.262, 0.6593], ["O", "1a", 0.0639, 0.4541, 0.5672], ["O", "1a", 0.0965, 0.2589, 0.8218], ["O", "1a", 0.1135, 0.0923, 0.5618], ["O", "1a", 0.2122, 0.7578, 0.317], ["O", "1a", 0.2968, 0.2441, 0.1889], ["O", "1a", 0.4425, 0.7801, 0.6796], ["O", "1a", 0.4537, 0.9344, 0.944], ["O", "1a", 0.4578, 0.5712, 0.9301], ["O", "1a", 0.6328, 0.2357, 0.3475], ["O", "1a", 0.6885, 0.2377, 0.6751], ["O", "1a", 0.7143, 0.25, 0.0947], ["O", "1a", 0.8019, 0.7873, 0.4206], ["O", "1a", 0.8537, 0.7647, 0.8238], ["O", "1a", 0.8644, 0.7499, 0.1693]]}}, "values": {"formation_energy_eV_per_atom": -2.272, "energy_above_hull_meV_per_atom": 30, "band_gap_eV": 4.08, "gap_is_direct": false, "least_direct_gap_eV": 4.1, "density_g_per_cm3": 2.9, "volume_Å3_per_atom": 11.23, "magnetic_order": "antiferromagnetic", "kind_of_order_is_decided_in_this_method": true, "net_moment_μB_per_formula_unit": 0.0, "dimensions_of_bonding": 3, "is_polar": true, "nearest_neighbours_Å": {"C–O": 1.28, "P–O": 1.53, "Li–O": 1.91, "Mn–O": 2.08, "Na–O": 2.28}, "neighbours": {"Na1 and Na2": "7 O (5 at 2.28 to 2.42 and 2 at 2.83 to 2.88 Å) [more O from 3.37 Å]", "Na3": "7 O at 2.33 to 2.92 Å [3 more O at 3.50 to 3.58 Å]", "Li1": "4 O (3 at 1.91 to 2.06 and 1 at 2.33 Å) [LiO₄, with angles of 67 to 128°]", "Li2": "4 O at 1.93 to 2.27 Å [LiO₄, with angles of 68 to 126°]", "Li3": "5 O at 2.07 to 2.29 Å", "Mn1 and Mn2": "6 O (5 at 2.08 to 2.19 and 1 at 2.58 to 2.68 Å) [more O from 3.08 Å]", "C1 and C2": "3 O at 1.28 to 1.30 Å", "P1 and P2": "4 O at 1.53 to 1.55 Å", "O1": "1 P at 1.54 Å, 1 Mn at 2.18 Å, 1 Li at 2.33 Å and 2 Na at 2.46 and 2.72 Å", "O2 and O13": "1 P at 1.54 to 1.55 Å, 1 Mn at 2.08 to 2.12 Å and 2 Na at 2.36 to 2.42 Å", "O3": "1 P at 1.55 Å, 2 Li at 2.06 and 2.07 Å and 1 Mn at 2.19 Å", "O4": "1 C at 1.28 Å, 1 Li at 1.94 Å, 1 Mn at 2.58 Å and 1 Na at 2.92 Å", "O5": "1 C at 1.28 Å, 1 Li at 1.91 Å, 1 Mn at 2.68 Å and 2 Na at 2.83 and 2.88 Å", "O6 and O10": "1 P at 1.53 to 1.55 Å, 1 Mn at 2.10 to 2.11 Å, 1 Li at 2.09 to 2.29 Å and 1 Na at 2.38 to 2.51 Å", "O7 and O8": "1 P at 1.54 to 1.55 Å, 1 Li at 2.09 to 2.27 Å, 1 Mn at 2.16 to 2.18 Å and 2 Na (1 at 2.32 to 2.39 and 1 at 2.84 to 2.87 Å)", "O9": "1 C at 1.29 Å, 2 Li at 2.01 and 2.07 Å and 1 Na at 2.33 Å", "O11": "1 C at 1.29 Å, 1 Mn at 2.15 Å and 2 Na at 2.28 and 2.33 Å", "O12": "1 C at 1.30 Å, 1 Mn at 2.14 Å, 1 Li at 2.16 Å and 1 Na at 2.39 Å", "O14": "1 C at 1.28 Å, 1 Li at 1.93 Å and 2 Na at 2.30 and 2.31 Å"}, "shortest_distances_of_other_pairs_Å": {"Mn–C": 2.73, "Na–C": 3.03, "Li–Mn": 3.05, "Na–Mn": 3.09, "Na–Li": 3.14, "Li–Li": 3.15, "Na–P": 3.18, "Na–Na": 3.28}, "lowest_mixture_of_other_formulas": [{"formula": "Na3Mn(CO3)(PO4)", "space_group": "P2_1/m", "share_of_atoms": 0.5, "formation_energy_eV_per_atom": -2.254, "structure_is_from": "the Materials Project"}, {"formula": "Li3PO4", "space_group": "Pmn2_1", "share_of_atoms": 0.308, "formation_energy_eV_per_atom": -2.662, "structure_is_from": "the Materials Project"}, {"formula": "MnCO3", "space_group": "R-3c", "share_of_atoms": 0.192, "formation_energy_eV_per_atom": -1.855, "structure_is_from": "the Materials Project"}], "energy_above_that_mixture_meV_per_atom": 30}, "notes_on_the_results": {"notes": ["DFT reaches this structure both by itself and after a learned potential has taken the relaxation's first steps. No distortion of lower symmetry was looked for, except any that an order of spins or orbitals brings, so the crystal may be unstable against one.", "Through their 7 O, Na1 and Na2 each share faces with 1 Na and 1 Mn, edges with 1 Na, 1 Li, 1 Mn and 1 P, and corners with 2 Na, 2 Li, 1 Mn, 3 C and 2 P. Through its 7 O, Na3 shares a face with 1 Mn, edges with 3 Li, 1 Mn and 1 P, and corners with 2 Na, 2 Li, 1 Mn, 3 C and 2 P. Through its 4 O, Li1 shares edges with 1 Na and 1 P, and corners with 3 Na, 2 Li (Li–O–Li 101°), 3 Mn and 2 C. Through its 4 O, Li2 shares edges with 2 Na and 1 P, and corners with 3 Na, 3 Mn and 2 C. Through its 5 O, Li3 shares edges with 2 Na and 1 Mn, and corners with 2 Li (Li–O–Li 101°), 2 Mn, 2 C and 3 P. Through its 6 O, Mn1 shares a face with 1 Na, edges with 1 Na, 1 Li and 1 C, and corners with 2 Na, 4 Li and 4 P. Through its 6 O, Mn2 shares faces with 2 Na, edges with 2 Na and 1 C, and corners with 1 Na, 4 Li and 4 P. Through its 3 O, C1 shares an edge with 1 Mn, and corners with 5 Na and 3 Li. Through its 3 O, C2 shares an edge with 1 Mn, and corners with 4 Na and 3 Li. Through its 4 O, P1 shares edges with 2 Na and 1 Li, and corners with 3 Na, 1 Li and 4 Mn. Through its 4 O, P2 shares edges with 1 Na and 1 Li, and corners with 3 Na, 2 Li and 4 Mn.", "The formation energy is relative to bcc Na, bcc Li, Mn's fitted energy, graphite, black P (measured enthalpies usually start from red P or else from white P, which lies higher) and O₂'s fitted energy.", "Another structure of this formula, one from the Materials Project in space group P1 too, lies 3 meV per atom below the crystal, which counts as a tie, and has nearly the same volume.", "Occupations of the d shells' natural orbitals, out of 1 for each spin, with U = 1.7 eV on Mn: Mn1, majority 1.00 × 3, 0.99 × 2 and minority 0.09, 0.07, 0.03 × 2, 0.02; Mn2, majority 1.00 × 3, 0.99 × 2 and minority 0.09, 0.07, 0.03 × 2, 0.02."]}, "run_times": {"relaxation_and_ground_state": ["The learned potential PET-OMat, first guess at the structure, which DFT may not use (26 atoms): 17 s on 4 vCPUs (AMD EPYC).", "r²SCAN+U single point, 23 runs (spin-polarised): from 5 s (26 atoms, 24 k-points, light settings) to 60 s (26 atoms, 144 k-points) on 16 vCPUs, summing to 7.4 min.", "r²SCAN+U relaxation, 2 runs (26 atoms, spin-polarised, 7 steps): 37 s (24 k-points) and 47 s (36 k-points) on 16 vCPUs (Intel Xeon).", "r²SCAN+U single point with band energies, 2 runs (52 atoms, 72 k-points, spin-polarised): 58 s (bands at 14 k-points) and 5.7 min (bands at 77 k-points) on 16 vCPUs.", "Together these used 4.1 vCPU-hours."]}}